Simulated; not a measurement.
{"subject": "A step of wet etching: the Hf–O bond of Hf(OH)F₂–OHf(OH)₃, attacked in water by HF₂⁻, with 3 further water molecules", "context": "The cluster is a free molecule that stands for one site of HfO₂, with no lattice to hold it. A metal starts with at most four neighbours here, fewer than it has in many solids, and so may react far more easily than its film. Its levels include its uptake of water, which is taken to be fast, so they aren't like for like with a nonmetal's. It can take up only the case's own few waters, which it shares with any second metal, so it may still have too few. The etchant is met in buffered and dilute HF. Clusters and etchants are crossed systematically, so this needn't be a workable etch, and one step's rate isn't a film's etch rate.", "cluster_smiles": "[OH][Hf]([OH])([OH])[O:2][Hf:1]([OH])([F])[F]", "etchant_smiles": "[F-:3].F", "numbered_atoms": "1 is the centre, 2 leaves it, and 3 or an atom like it attacks. Protons on N, O, S and halogens are free to move, so the names are of the starting forms.", "total_charge": -1, "method": {"search": "A learned potential (OrbMol-v2), with a correction for the solvent that we fitted to DFT, searched at random for the complexes, intermediates and saddles, with protons passing directly or by way of the other molecules. It kept only paths on which the named etchant breaks the named bond, though a water may bind the centre too, and which leave the cluster's other bonds whole. So an attack by another of the molecules, on another bond or on a capping group may be faster. It also left out structures with a further bridge to a metal, which can be much lower. Most of that search ran on a quicker network that we taught to copy the potential, which then refined the lowest. A second search tried more of the waters on each metal, and other ways of sharing them and their protons, at the minima and saddles of the likelier paths, and a third did so again at those that then seemed to decide the barrier. DFT converged those that seemed clearly lower, and ωB97M-V chose among them. B3LYP-D4 binds each of a metal's ligands about 10 kJ/mol more weakly than ωB97M-V. That, and its liking for H₃O⁺, were then allowed for in choosing those forms, the paths and the side wells. All structures are closed shells, so no path by way of radicals, or of the solid's own electrons and holes, was searched.", "structures_and_vibrations": "B3LYP-D4 in PySCF, in a C-PCM continuum of water with SMD's radii (but at least 2 Å for metals), then converged the lowest candidates, followed each saddle downhill to both its ends by relaxations in short steps, and gave the vibrations, by differences of its forces. Its basis is def2-SVP on H to F, and def2-TZVP on heavier atoms without the main groups' f functions, with diffuse functions on N, chalcogens and halogens. Every structure, vibration and energy here is from DFT or beyond. ", "energies": "Final energies are single points by PySCF, in the def2-TZVPD basis with density fitting, in SMD's continuum of water at 25 °C, with SMD18's radii for Br and I and at least 2 Å for each metal. Elements past Kr have def2's scalar-relativistic core potentials, and there is no other relativity, no spin–orbit coupling and no counterpoise correction. The second continuum is C-PCM, with 1.2 times the van der Waals radii (1.32 Å for H, and at least 2.4 Å for metals) and no surface tensions. The values in a vacuum are on the same structures. There most ions with two or more negative charges don't bind their last electrons, which only the basis holds in. CCSD(T) is a composite estimate of its basis limit in a vacuum, with ωB97M-V's solvation energy added: Hartree–Fock in quadruple zeta, MP2's correlation extrapolated from triple and quadruple zeta (both by PySCF), and Psi4's DLPNO-CCSD(T) less its local MP2 in triple zeta, with its normal cut-offs, but for a tight one on pairs and looser ones on triples. The bases are jun-cc-pV(n+d)Z for H, B to F and Al to Cl, cc-pwCVnZ for the d block, and aug-cc-pwCVnZ less its highest diffuse shell for the heavier p block, with core potentials from Cu on. The d block's outer cores and the heavier p block's d shells are correlated, and other cores are frozen. On 14 small reactions of ours, the local approximation was 0.014 eV (0.6% of their mean size) from canonical CCSD(T) on average, and at most 0.04 eV (3%), and bound every complex a little too weakly.", "charges_and_bond_orders": "Charges, Wiberg's bond orders (both in intrinsic atomic orbitals) and frontier levels are ωB97M-V's in SMD. Atoms are numbered by their lines in that point's own structure, and angles are in degrees.", "free_energies": "A free energy adds to each method's energy the zero-point and thermal terms of a rigid rotor and harmonic oscillator, with Grimme's free-rotor entropy for soft modes, at 1 mol/L. Each state is the lowest arrangement that was found for it, with no symmetry number or entropy of conformers, so values are for one bond. Changes of conformer and of hydrogen bonds, the moves of protons away from an intermediate's centre or within the reactants' and products' complexes, and a metal's uptake of water are all taken to be fast.", "barriers_and_rates": "The barrier is the largest rise in free energy along the path, from the separate reactants, their complex, or any intermediate that is reached before that rise's top. B3LYP-D4, with estimated thermal terms, judges which minima off the path are so reached. But where such a minimum seemed deep enough to raise the barrier, and its way in lay within about 30 kJ/mol of that top, ωB97M-V at 25 °C settles it for all methods. Every method's barrier is along the path that is lowest by ωB97M-V, which needn't be its own lowest. Rates are Eyring's, with no tunnelling or recrossing. The continuum is that of pure water at 25 °C at every temperature, which is a rough stand-in for a hot or concentrated bath, and its own entropy is counted in the energy. Bringing molecules together costs a gas's entropy here, so a barrier from the separate reactants probably grows too fast with temperature, by roughly 15 kJ/mol in 100 K, and these rates give no reliable activation energy."}, "known_errors": "These calculations missed their check against measurements, in every method. On 31 measured rates of molecules in water, ωB97M-V's barriers are 13 kJ/mol (17%) off on average, which is over a hundredfold in rate. It orders 49 of 53 clearly different pairs of molecules' rates rightly, but its differences are about as far off as the measured ones are large. Against 19 etch rates of Si, Ge and their compounds, each taken as one site's barrier, it's 27 kJ/mol (30%) off, and orders only 16 of 21 clear pairs rightly, so it doesn't predict selectivities. Its 22 activation energies are 30 kJ/mol (51%) too low on average. No molecule tested an oxidation, fluoride's attack on Si, or any bond of Si or Ge but Si–O, and nothing tested HfO₂, ZrO₂, a low-k film or any III–V compound but AlN. For metals, ωB97M-V's barriers are 15 kJ/mol (29%) too low on average for eight exchanges on dissolved Al and Ga. Against nine etch rates of metals' oxides they are 44 (54%) too low, and order only 8 of 14 clear pairs rightly. In our own tests, three new searches in place of the one, with an earlier and less thorough way of following them up, moved 102 barriers by 4 kJ/mol (6%) on average, 13 of them by over 10, and by at most 26. Converging and vibrating the structures again in a triple-zeta basis on every atom moved 21 smaller cases' barriers by 1.2 kJ/mol (1.4%) on average, and by at most 4. The forces leave out the grid's response. Adding it, on a finer grid, moved 34 structures' free energies by 0.3 kJ/mol on average (0.4% of a typical barrier), and by at most 3.", "separate_reactants": {"about": "The zero of every level is the cluster alone at 1 mol/L, and the etchant together with its waters at 1 mol/L, each in the continuum. Its metal has taken up no more water there, so the other levels include any that it then binds. The etchant's waters are arranged as in a further search, for forms with fewer hydrogen bonds, whose softer vibrations lower the free energy. ", "cluster": {"centre": "Hf6", "centre's_charge": 1.98, "centre's_neighbours": [{"atoms": "Hf6–O5", "group": "O(Hf), which leaves", "length_ang": 1.943, "bond_order": 0.97, "charge": -0.85, "hydrogen_bonds_accepted": 0}, {"atoms": "Hf6–O7", "group": "OH", "length_ang": 1.971, "bond_order": 0.9, "charge": -0.88, "hydrogen_bonds_accepted": 0, "angle_from_the_leaving_atom": 102}, {"atoms": "Hf6–F8", "group": "F", "length_ang": 1.971, "bond_order": 0.71, "charge": -0.57, "hydrogen_bonds_accepted": 0, "angle_from_the_leaving_atom": 109}, {"atoms": "Hf6–F9", "group": "F", "length_ang": 1.972, "bond_order": 0.71, "charge": -0.57, "hydrogen_bonds_accepted": 0, "angle_from_the_leaving_atom": 110}], "highest_filled_eV": -11.119, "lowest_empty_eV": 0.502, "imaginary_modes_counted_as_real_per_cm": ["1i"]}, "etchant_with_its_waters": {"molecules": "HF₂⁻ + 3 H₂O", "highest_filled_eV": -11.33, "imaginary_modes_counted_as_real_per_cm": ["52i"]}}, "mechanism": "binding first: the metal takes a new group, beside its waters or in place of one, and the bond breaks afterwards", "lowest_path_found": [{"point": "the reactants' complex", "molecules": "Hf₂H₁₁O₈F₂⁺ + 2 F⁻", "free_energy_at_25_C_kJ_per_mol": {"ωB97M-V": -82.2, "PBE0-D3(BJ)": -65.4, "r²SCAN-D4": -87.6, "LC-ωPBE-D3(BJ)": -77.1, "ωB97M-V in C-PCM": -125.5}, "energy_without_thermal_terms_by_ωB97M-V_kJ_per_mol": -185.1, "centre": "Hf6", "centre's_charge": 1.78, "centre's_neighbours": [{"atoms": "Hf6–O5", "group": "O(Hf), which leaves", "length_ang": 2.047, "bond_order": 0.71, "charge": -0.86, "hydrogen_bonds_accepted": 0}, {"atoms": "Hf6–O7", "group": "OH", "length_ang": 2.017, "bond_order": 0.83, "charge": -0.88, "hydrogen_bonds_accepted": 0, "angle_from_the_leaving_atom": 96}, {"atoms": "Hf6–F8", "group": "F", "length_ang": 1.996, "bond_order": 0.67, "charge": -0.59, "hydrogen_bonds_accepted": 0, "angle_from_the_leaving_atom": 96}, {"atoms": "Hf6–F9", "group": "F", "length_ang": 2.025, "bond_order": 0.61, "charge": -0.62, "hydrogen_bonds_accepted": 0, "angle_from_the_leaving_atom": 165}, {"atoms": "Hf6–O12", "group": "OH₂", "length_ang": 2.282, "bond_order": 0.35, "charge": -0.74, "hydrogen_bonds_accepted": 0, "angle_from_the_leaving_atom": 85}, {"atoms": "Hf6–O13", "group": "OH₂", "length_ang": 2.284, "bond_order": 0.34, "charge": -0.76, "hydrogen_bonds_accepted": 0, "angle_from_the_leaving_atom": 87}]}, {"point": "saddle 1", "what": "Between the two ends of its descents, Hf6–F10 forms and H24 moves from F10 to O14.", "unstable_mode_per_cm": "72i", "that_mode_mostly_changes": ["Hf6–F10"], "free_energy_at_25_C_kJ_per_mol": {"ωB97M-V": -75.2, "PBE0-D3(BJ)": -53.8, "r²SCAN-D4": -77.2, "LC-ωPBE-D3(BJ)": -69.3, "ωB97M-V in C-PCM": -129.7}, "energy_without_thermal_terms_by_ωB97M-V_kJ_per_mol": -167.3, "centre": "Hf6", "centre's_charge": 1.86, "centre's_neighbours": [{"atoms": "Hf6–O5", "group": "OH(Hf), which leaves", "length_ang": 2.161, "bond_order": 0.47, "charge": -0.82, "hydrogen_bonds_accepted": 0}, {"atoms": "Hf6–O7", "group": "OH", "length_ang": 2.037, "bond_order": 0.71, "charge": -0.86, "hydrogen_bonds_accepted": 1, "angle_from_the_leaving_atom": 91}, {"atoms": "Hf6–F8", "group": "F", "length_ang": 2.011, "bond_order": 0.65, "charge": -0.6, "hydrogen_bonds_accepted": 0, "angle_from_the_leaving_atom": 168}, {"atoms": "Hf6–F9", "group": "F", "length_ang": 2.009, "bond_order": 0.64, "charge": -0.6, "hydrogen_bonds_accepted": 0, "angle_from_the_leaving_atom": 83}, {"atoms": "Hf6–F10", "group": "FH", "length_ang": 3.161, "bond_order": 0.06, "charge": -0.6, "hydrogen_bonds_accepted": 0, "angle_from_the_leaving_atom": 68}, {"atoms": "Hf6–O13", "group": "OH", "length_ang": 1.974, "bond_order": 0.92, "charge": -0.89, "hydrogen_bonds_accepted": 0, "angle_from_the_leaving_atom": 93}], "other_changing_bonds": [{"atoms": "F10–H24", "length_ang": 1.054, "bond_order": 0.5}, {"atoms": "O14–H24", "length_ang": 1.328, "bond_order": 0.32}]}, {"point": "intermediate 1", "what": "an intermediate with the bond whole, and a new group other than water on the metal", "molecules": "Hf₂H₁₁O₈F₃ + F⁻", "free_energy_at_25_C_kJ_per_mol": {"ωB97M-V": -158.3, "PBE0-D3(BJ)": -126.6, "r²SCAN-D4": -152.5, "LC-ωPBE-D3(BJ)": -151.6, "ωB97M-V in C-PCM": -220.3}, "energy_without_thermal_terms_by_ωB97M-V_kJ_per_mol": -248.4, "centre": "Hf6", "centre's_charge": 1.84, "centre's_neighbours": [{"atoms": "Hf6–O5", "group": "OH(Hf), which leaves", "length_ang": 2.153, "bond_order": 0.49, "charge": -0.82, "hydrogen_bonds_accepted": 0}, {"atoms": "Hf6–O7", "group": "OH", "length_ang": 2.07, "bond_order": 0.65, "charge": -0.86, "hydrogen_bonds_accepted": 1, "angle_from_the_leaving_atom": 91}, {"atoms": "Hf6–F8", "group": "F", "length_ang": 2.02, "bond_order": 0.63, "charge": -0.61, "hydrogen_bonds_accepted": 0, "angle_from_the_leaving_atom": 89}, {"atoms": "Hf6–F9", "group": "F", "length_ang": 2.005, "bond_order": 0.65, "charge": -0.57, "hydrogen_bonds_accepted": 1, "angle_from_the_leaving_atom": 88}, {"atoms": "Hf6–F10", "group": "F", "length_ang": 2.006, "bond_order": 0.66, "charge": -0.59, "hydrogen_bonds_accepted": 0, "angle_from_the_leaving_atom": 174}, {"atoms": "Hf6–O12", "group": "OH₂", "length_ang": 2.233, "bond_order": 0.39, "charge": -0.74, "hydrogen_bonds_accepted": 0, "angle_from_the_leaving_atom": 84}]}, {"point": "saddle 2", "what": "Between the two ends of its descents, Hf6–F11 forms and H19 moves from F11 to O14.", "unstable_mode_per_cm": "135i", "that_mode_mostly_changes": ["Hf6–F11", "O14–H19", "F11–H19"], "free_energy_at_25_C_kJ_per_mol": {"ωB97M-V": -122.2, "PBE0-D3(BJ)": -87.3, "r²SCAN-D4": -118.3, "LC-ωPBE-D3(BJ)": -112.0, "ωB97M-V in C-PCM": -187.7}, "energy_without_thermal_terms_by_ωB97M-V_kJ_per_mol": -213.1, "centre": "Hf6", "centre's_charge": 1.84, "centre's_neighbours": [{"atoms": "Hf6–O5", "group": "OH(Hf), which leaves", "length_ang": 2.145, "bond_order": 0.5, "charge": -0.82, "hydrogen_bonds_accepted": 0}, {"atoms": "Hf6–O7", "group": "OH", "length_ang": 2.074, "bond_order": 0.64, "charge": -0.86, "hydrogen_bonds_accepted": 1, "angle_from_the_leaving_atom": 98}, {"atoms": "Hf6–F8", "group": "F", "length_ang": 2.014, "bond_order": 0.64, "charge": -0.61, "hydrogen_bonds_accepted": 0, "angle_from_the_leaving_atom": 155}, {"atoms": "Hf6–F9", "group": "F", "length_ang": 2.034, "bond_order": 0.59, "charge": -0.62, "hydrogen_bonds_accepted": 0, "angle_from_the_leaving_atom": 82}, {"atoms": "Hf6–F10", "group": "F", "length_ang": 1.989, "bond_order": 0.68, "charge": -0.58, "hydrogen_bonds_accepted": 0, "angle_from_the_leaving_atom": 112}, {"atoms": "Hf6–F11", "group": "F", "length_ang": 2.911, "bond_order": 0.1, "charge": -0.64, "hydrogen_bonds_accepted": 1, "angle_from_the_leaving_atom": 65}, {"atoms": "Hf6–O12", "group": "OH₂", "length_ang": 2.331, "bond_order": 0.31, "charge": -0.74, "hydrogen_bonds_accepted": 0, "angle_from_the_leaving_atom": 78}], "other_changing_bonds": [{"atoms": "F11–H19", "length_ang": 1.134, "bond_order": 0.41}, {"atoms": "O14–H19", "length_ang": 1.219, "bond_order": 0.41}]}, {"point": "intermediate 2", "what": "an intermediate with the bond whole, and a new group other than water on the metal", "molecules": "Hf₂H₉O₇F₄⁻ + H₂O", "free_energy_at_25_C_kJ_per_mol": {"ωB97M-V": -195.3, "PBE0-D3(BJ)": -160.7, "r²SCAN-D4": -186.3, "LC-ωPBE-D3(BJ)": -186.1, "ωB97M-V in C-PCM": -266.4}, "energy_without_thermal_terms_by_ωB97M-V_kJ_per_mol": -284.2, "centre": "Hf6", "centre's_charge": 1.84, "centre's_neighbours": [{"atoms": "Hf6–O5", "group": "OH(Hf), which leaves", "length_ang": 2.192, "bond_order": 0.45, "charge": -0.83, "hydrogen_bonds_accepted": 0}, {"atoms": "Hf6–O7", "group": "OH", "length_ang": 2.095, "bond_order": 0.6, "charge": -0.88, "hydrogen_bonds_accepted": 1, "angle_from_the_leaving_atom": 88}, {"atoms": "Hf6–F8", "group": "F", "length_ang": 2.057, "bond_order": 0.53, "charge": -0.6, "hydrogen_bonds_accepted": 1, "angle_from_the_leaving_atom": 87}, {"atoms": "Hf6–F9", "group": "F", "length_ang": 2.011, "bond_order": 0.63, "charge": -0.61, "hydrogen_bonds_accepted": 0, "angle_from_the_leaving_atom": 90}, {"atoms": "Hf6–F10", "group": "F", "length_ang": 2.009, "bond_order": 0.65, "charge": -0.6, "hydrogen_bonds_accepted": 0, "angle_from_the_leaving_atom": 177}, {"atoms": "Hf6–F11", "group": "F", "length_ang": 2.027, "bond_order": 0.61, "charge": -0.62, "hydrogen_bonds_accepted": 0, "angle_from_the_leaving_atom": 87}]}, {"point": "saddle 3", "what": "Between the two ends of its descents, Hf6–O5 breaks.", "unstable_mode_per_cm": "96i", "that_mode_mostly_changes": ["O5–Hf6"], "free_energy_at_25_C_kJ_per_mol": {"ωB97M-V": -136.6, "PBE0-D3(BJ)": -98.5, "r²SCAN-D4": -129.5, "LC-ωPBE-D3(BJ)": -124.3, "ωB97M-V in C-PCM": -207.0}, "energy_without_thermal_terms_by_ωB97M-V_kJ_per_mol": -231.0, "centre": "Hf6", "centre's_charge": 1.85, "centre's_neighbours": [{"atoms": "Hf6–O5", "group": "OH(Hf), which leaves", "length_ang": 2.831, "bond_order": 0.14, "charge": -0.85, "hydrogen_bonds_accepted": 1}, {"atoms": "Hf6–O7", "group": "OH", "length_ang": 2.08, "bond_order": 0.62, "charge": -0.87, "hydrogen_bonds_accepted": 1, "angle_from_the_leaving_atom": 82}, {"atoms": "Hf6–F8", "group": "F", "length_ang": 2.015, "bond_order": 0.63, "charge": -0.61, "hydrogen_bonds_accepted": 0, "angle_from_the_leaving_atom": 75}, {"atoms": "Hf6–F9", "group": "F", "length_ang": 2.001, "bond_order": 0.68, "charge": -0.59, "hydrogen_bonds_accepted": 0, "angle_from_the_leaving_atom": 149}, {"atoms": "Hf6–F10", "group": "F", "length_ang": 2.024, "bond_order": 0.62, "charge": -0.62, "hydrogen_bonds_accepted": 0, "angle_from_the_leaving_atom": 130}, {"atoms": "Hf6–F11", "group": "F", "length_ang": 2.079, "bond_order": 0.5, "charge": -0.6, "hydrogen_bonds_accepted": 1, "angle_from_the_leaving_atom": 69}, {"atoms": "Hf6–O12", "group": "OH₂", "length_ang": 2.342, "bond_order": 0.3, "charge": -0.74, "hydrogen_bonds_accepted": 0, "angle_from_the_leaving_atom": 57}]}, {"point": "the products' complex", "molecules": "HfH₉O₆⁺ + HfH₂O₂F₄²⁻", "free_energy_at_25_C_kJ_per_mol": {"ωB97M-V": -177.3, "PBE0-D3(BJ)": -145.2, "r²SCAN-D4": -172.1, "LC-ωPBE-D3(BJ)": -170.9, "ωB97M-V in C-PCM": -251.7}, "energy_without_thermal_terms_by_ωB97M-V_kJ_per_mol": -258.3, "centre": "Hf6", "centre's_charge": 1.81, "centre's_neighbours": [{"atoms": "Hf6–O5", "group": "OH₂(Hf), which leaves", "length_ang": 4.065, "bond_order": 0, "charge": -0.71, "hydrogen_bonds_accepted": 0}, {"atoms": "Hf6–O7", "group": "OH", "length_ang": 2.101, "bond_order": 0.6, "charge": -0.86, "hydrogen_bonds_accepted": 1}, {"atoms": "Hf6–F8", "group": "F", "length_ang": 2.069, "bond_order": 0.51, "charge": -0.6, "hydrogen_bonds_accepted": 1}, {"atoms": "Hf6–F9", "group": "F", "length_ang": 2.031, "bond_order": 0.6, "charge": -0.62, "hydrogen_bonds_accepted": 0}, {"atoms": "Hf6–F10", "group": "F", "length_ang": 2.016, "bond_order": 0.62, "charge": -0.62, "hydrogen_bonds_accepted": 0}, {"atoms": "Hf6–F11", "group": "F", "length_ang": 2.03, "bond_order": 0.61, "charge": -0.62, "hydrogen_bonds_accepted": 0}, {"atoms": "Hf6–O12", "group": "OH", "length_ang": 2.111, "bond_order": 0.58, "charge": -0.87, "hydrogen_bonds_accepted": 1}]}], "barrier": {"at_25_C_kJ_per_mol": {"ωB97M-V": 58.6, "PBE0-D3(BJ)": 62.2, "r²SCAN-D4": 56.8, "LC-ωPBE-D3(BJ)": 61.8, "ωB97M-V in C-PCM": 59.5}, "range_over_the_methods_kJ_per_mol": 5.4, "that_range_as_percent_of_ωB97M-V's_barrier": 9, "by_ωB97M-V_it_runs": "from intermediate 2 to saddle 3", "its_parts_by_ωB97M-V_kJ_per_mol": {"energy_in_a_vacuum": 57.8, "the_continuum": -4.7, "zero_point_energy": 0.0, "thermal_enthalpy": -3.3, "minus_T_times_entropy": 8.8}, "the_same_rise_by_the_structures'_B3LYP-D4_kJ_per_mol": 66.3}, "rates": [{"celsius": 25, "barrier_by_ωB97M-V_kJ_per_mol": 58.6, "log10_of_the_rate_per_second_with_1_mol_per_L_of_etchant": {"ωB97M-V": 2.5, "PBE0-D3(BJ)": 1.9, "r²SCAN-D4": 2.8, "LC-ωPBE-D3(BJ)": 2.0, "ωB97M-V in C-PCM": 2.4}}, {"celsius": 80, "barrier_by_ωB97M-V_kJ_per_mol": 59.8, "log10_of_the_rate_per_second_with_1_mol_per_L_of_etchant": {"ωB97M-V": 4.0, "PBE0-D3(BJ)": 3.5, "r²SCAN-D4": 4.3, "LC-ωPBE-D3(BJ)": 3.5, "ωB97M-V in C-PCM": 3.9}}], "other_minima": [{"point": "intermediate 3", "what": "an intermediate with the bond whole, and a new group other than water on the metal", "molecules": "Hf₂H₉O₇F₄⁻ + H₂O", "free_energy_at_25_C_kJ_per_mol": {"ωB97M-V": -178.0, "PBE0-D3(BJ)": -143.6, "r²SCAN-D4": -170.9, "LC-ωPBE-D3(BJ)": -165.6, "ωB97M-V in C-PCM": -251.2}, "energy_without_thermal_terms_by_ωB97M-V_kJ_per_mol": -275.2, "centre": "Hf6", "centre's_charge": 1.79, "centre's_neighbours": [{"atoms": "Hf6–O5", "group": "O(Hf), which leaves", "length_ang": 1.986, "bond_order": 0.85, "charge": -0.9, "hydrogen_bonds_accepted": 0}, {"atoms": "Hf6–O7", "group": "OH₂", "length_ang": 2.252, "bond_order": 0.37, "charge": -0.72, "hydrogen_bonds_accepted": 0, "angle_from_the_leaving_atom": 83}, {"atoms": "Hf6–F8", "group": "F", "length_ang": 2.051, "bond_order": 0.57, "charge": -0.64, "hydrogen_bonds_accepted": 0, "angle_from_the_leaving_atom": 165}, {"atoms": "Hf6–F9", "group": "F", "length_ang": 2.028, "bond_order": 0.6, "charge": -0.58, "hydrogen_bonds_accepted": 1, "angle_from_the_leaving_atom": 96}, {"atoms": "Hf6–F10", "group": "F", "length_ang": 2.074, "bond_order": 0.51, "charge": -0.61, "hydrogen_bonds_accepted": 1, "angle_from_the_leaving_atom": 92}, {"atoms": "Hf6–F11", "group": "F", "length_ang": 2.017, "bond_order": 0.63, "charge": -0.61, "hydrogen_bonds_accepted": 0, "angle_from_the_leaving_atom": 95}]}], "ways_into_side_wells": [{"from": "intermediate 2", "to": "intermediate 3", "point": "saddle 4", "what": "Between the two ends of its descents, H16 moves from O13 to O3 and H23 moves from O5 to O13.", "unstable_mode_per_cm": "618i", "that_mode_mostly_changes": ["O13–H23", "O5–H23", "O13–H16", "O3–H16"], "free_energy_at_25_C_kJ_per_mol": {"ωB97M-V": -151.8, "PBE0-D3(BJ)": -126.5, "r²SCAN-D4": -157.5, "LC-ωPBE-D3(BJ)": -147.7, "ωB97M-V in C-PCM": -219.1}, "energy_without_thermal_terms_by_ωB97M-V_kJ_per_mol": -234.9, "centre": "Hf6", "centre's_charge": 1.85, "centre's_neighbours": [{"atoms": "Hf6–O5", "group": "OH(Hf), which leaves", "length_ang": 2.087, "bond_order": 0.59, "charge": -0.86, "hydrogen_bonds_accepted": 0}, {"atoms": "Hf6–O7", "group": "OH₂", "length_ang": 2.238, "bond_order": 0.38, "charge": -0.73, "hydrogen_bonds_accepted": 0, "angle_from_the_leaving_atom": 84}, {"atoms": "Hf6–F8", "group": "F", "length_ang": 2.007, "bond_order": 0.64, "charge": -0.61, "hydrogen_bonds_accepted": 0, "angle_from_the_leaving_atom": 92}, {"atoms": "Hf6–F9", "group": "F", "length_ang": 1.991, "bond_order": 0.68, "charge": -0.58, "hydrogen_bonds_accepted": 0, "angle_from_the_leaving_atom": 97}, {"atoms": "Hf6–F10", "group": "F", "length_ang": 2.062, "bond_order": 0.52, "charge": -0.6, "hydrogen_bonds_accepted": 1, "angle_from_the_leaving_atom": 88}, {"atoms": "Hf6–F11", "group": "F", "length_ang": 2.017, "bond_order": 0.63, "charge": -0.61, "hydrogen_bonds_accepted": 0, "angle_from_the_leaving_atom": 167}], "other_changing_bonds": [{"atoms": "O3–H16", "length_ang": 1.098, "bond_order": 0.54}, {"atoms": "O5–H23", "length_ang": 1.122, "bond_order": 0.5}, {"atoms": "O13–H16", "length_ang": 1.364, "bond_order": 0.3}, {"atoms": "O13–H23", "length_ang": 1.338, "bond_order": 0.33}]}], "net_reaction": {"about": "That bond's reaction with the neutral reagent, between separate molecules in the continuum with no explicit water, each at 1 mol/L but for water, which is pure. Against eight measured equilibria, ωB97M-V's net reactions are 28 kJ/mol (109%) too favourable for the four in which HF replaces a borate's OH, and 6 (47%) off on average for the rest. Against the NBS tables (Wagman et al., J. Phys. Chem. Ref. Data 11, Suppl. 2, 1982), ωB97M-V in SMD hydrates a lone HF 14 kJ/mol (43%) too weakly, and a water 4 kJ/mol (16%) too strongly, which by itself makes the side with HF too high.", "smiles": "F + [OH][Hf]([OH])([OH])[O][Hf]([OH])([F])[F] >> [OH][Hf]([F])([F])[F] + [OH][Hf]([OH])([OH])[OH]", "free_energy_at_25_C_kJ_per_mol": {"ωB97M-V": -42.6, "PBE0-D3(BJ)": -39.4, "r²SCAN-D4": -42.6, "LC-ωPBE-D3(BJ)": -45.9, "CCSD(T)": -34.7, "ωB97M-V in C-PCM": -39.4}, "energy_without_thermal_terms_by_ωB97M-V_kJ_per_mol": -19.2}, "other_saddles_or_held_points": {"about": "These are the structures' own B3LYP-D4 energies, with no thermal terms, above the reactants' complex. None is on the paths above.", "list": [{"between": ["intermediate 2", "an intermediate with the bond whole, and a new group other than water on the metal"], "is_a_saddle": true, "energy_kJ_per_mol": -19.9, "changing_bonds_ang": ["Hf–O 2.59", "O–H 1.26", "O–H 1.17", "O–H 1.08", "O–H 1.39"]}, {"between": ["intermediate 3", "an intermediate with the bond whole, and a new group other than water on the metal"], "is_a_saddle": true, "energy_kJ_per_mol": -7.0, "changing_bonds_ang": ["Hf–F 2.79"]}, {"between": ["the products' complex", "an intermediate with the bond whole, and a new group other than water on the metal"], "is_a_saddle": true, "energy_kJ_per_mol": -5.0, "changing_bonds_ang": ["O–Hf 3.12"]}, {"between": ["intermediate 2", "an intermediate with the bond whole, and a new group other than water on the metal"], "is_a_saddle": true, "energy_kJ_per_mol": 18.3, "changing_bonds_ang": ["O–H 1.10", "Hf–F 2.97", "F–H 1.28"]}, {"between": ["intermediate 1", "an intermediate with the bond whole, and a new group other than water on the metal"], "is_a_saddle": true, "energy_kJ_per_mol": 26.5, "changing_bonds_ang": ["O–H 1.22", "F–H 1.05", "O–H 1.21", "O–H 1.34"]}, {"between": ["the reactants' complex", "an intermediate with the bond whole, and a new group other than water on the metal"], "is_a_saddle": true, "energy_kJ_per_mol": 34.1, "changing_bonds_ang": ["Hf–F 3.36"]}]}, "starts_in_the_search": 9891, "series": ["M(OH)F₂–OM(OH)₃, in which what changes is the element M", "Hf(OH)F₂–OHf(OH)₃ with each etchant"], "structures_ang": {"the separate cluster": ["O 1.683 0.067 -0.685", "Hf -0.242 -0.059 -1.223", "O -0.786 1.502 -2.319", "O -0.652 -1.761 -2.159", "O -1.192 -0.038 0.526", "Hf -0.588 0.004 2.372", "O 1.368 0.144 2.162", "F -1.040 -1.706 3.243", "F -1.284 1.608 3.284", "H 2.404 -0.442 -1.083", "H -0.493 2.421 -2.253", "H -0.869 -1.860 -3.098", "H 1.692 0.121 1.233"], "the reactants' complex": ["O -1.488 -1.143 1.233", "Hf -1.543 0.695 -0.006", "O -1.917 -0.624 -1.529", "O -1.207 1.456 2.058", "O 0.185 1.224 -0.686", "Hf 1.942 0.296 -1.180", "O 1.948 0.883 -3.110", "F 3.140 1.699 -0.416", "F 3.433 -1.038 -1.495", "F 0.997 0.829 2.812", "F 0.367 -2.676 0.674", "O 0.635 -1.522 -1.621", "O 1.942 -0.583 0.928", "O -2.833 2.166 -0.396", "H -1.495 -1.034 2.197", "H -2.581 -1.326 -1.500", "H -1.341 2.408 2.188", "H 1.306 1.498 -3.490", "H 1.429 -1.433 0.965", "H 0.571 -2.113 -0.815", "H -0.314 -1.251 -1.766", "H -0.742 -1.827 1.012", "H 1.579 -0.008 1.678", "H -0.240 1.209 2.432", "H -3.771 2.217 -0.167"], "saddle 1": ["O -0.986 0.016 2.385", "Hf -1.377 0.708 0.272", "O -1.640 2.552 0.983", "O -3.311 0.155 0.254", "O 0.795 0.864 0.217", "Hf 2.432 -0.287 -0.600", "O 1.158 -1.353 -1.779", "F 4.077 -0.996 -1.514", "F 3.349 1.500 -0.589", "F 0.884 1.295 -2.857", "F 0.306 -2.085 2.149", "O -0.862 -1.472 -0.075", "O 2.633 -1.364 1.043", "O -1.226 1.130 -1.763", "H -0.448 -0.859 2.424", "H -0.177 -1.535 -0.804", "H -3.678 -0.703 0.005", "H 0.867 -0.951 -2.611", "H 1.811 -1.642 1.523", "H 1.086 1.725 0.554", "H -0.417 -1.869 0.730", "H -1.755 -0.087 2.968", "H -1.481 2.961 1.843", "H -0.061 1.237 -2.393", "H -1.978 1.059 -2.367"], "intermediate 1": ["O 1.168 -2.545 0.125", "Hf 1.631 -0.764 -0.690", "O 1.384 1.368 -1.397", "O 3.404 -0.359 0.186", "O 0.471 0.139 0.939", "Hf -1.451 -0.245 1.831", "O -2.233 -0.828 0.005", "F -0.782 0.627 3.525", "F -0.800 -2.092 2.259", "F -3.249 -0.392 2.707", "F -0.722 2.560 -0.881", "O -1.909 1.824 1.129", "O 2.459 -1.290 -2.456", "O -0.386 -0.930 -1.774", "H 0.555 -2.591 0.878", "H 0.506 1.873 -1.196", "H 3.611 -0.518 1.117", "H 0.807 1.023 1.154", "H -3.085 -0.525 -0.338", "H 1.625 1.557 -2.316", "H -1.882 2.546 1.774", "H 2.005 -1.456 -3.293", "H -1.407 2.152 0.273", "H -0.548 -0.245 -2.440", "H -1.172 -0.889 -1.122"], "saddle 2": ["O 0.786 0.531 1.656", "Hf 0.469 1.613 -0.356", "O 1.435 3.116 0.586", "O 2.040 0.417 -0.989", "O -0.734 -0.111 -1.030", "Hf -1.010 -2.105 -0.290", "O -0.274 -1.815 1.627", "F -0.565 -4.058 -0.084", "F -1.163 -2.500 -2.280", "F -2.938 -2.537 -0.058", "F -2.485 -0.034 1.126", "O 1.266 -2.089 -0.794", "O 0.171 2.620 -2.070", "O -1.458 2.003 0.557", "H 0.435 1.014 2.420", "H 1.632 -1.152 -0.902", "H 2.940 0.593 -0.681", "H 0.372 -2.443 1.981", "H -2.014 0.965 0.873", "H 1.767 3.107 1.493", "H 1.526 -2.581 -1.587", "H 0.380 -0.403 1.703", "H -0.687 -0.144 -1.998", "H -0.411 3.378 -2.207", "H -1.478 2.616 1.306"], "intermediate 2": ["O -0.160 2.993 -0.936", "Hf -0.370 1.439 0.316", "O 0.292 2.409 1.936", "O -2.394 1.539 0.693", "O 1.557 0.570 -0.246", "Hf 2.447 -1.377 -0.713", "O 1.411 -2.160 0.931", "F 0.750 -1.748 -1.814", "F 4.040 -0.935 0.432", "F 3.227 -3.150 -1.245", "F 3.303 -0.478 -2.315", "O -3.607 -0.435 -0.647", "O -1.066 0.110 -1.405", "O -0.462 -0.508 1.470", "H -0.222 3.004 -1.900", "H -3.312 0.288 -0.028", "H -2.714 1.794 1.570", "H 1.881 -2.425 1.735", "H 0.267 -1.212 1.300", "H 0.391 2.088 2.842", "H -3.699 -1.225 -0.093", "H -1.971 -0.271 -1.274", "H 2.174 1.294 -0.440", "H -0.451 -0.635 -1.624", "H -1.314 -0.970 1.455"], "saddle 3": ["O -1.263 3.046 -1.121", "Hf -1.142 1.625 0.311", "O -0.351 2.782 1.766", "O -3.076 1.717 0.954", "O 0.685 0.809 -0.394", "Hf 1.631 -1.823 -0.833", "O 0.290 -2.263 0.694", "F 2.731 -0.656 -2.053", "F 1.476 -3.564 -1.807", "F 3.301 -2.737 -0.149", "F 0.018 -1.403 -2.075", "O 2.406 -0.461 0.907", "O -1.911 0.064 -1.196", "O -0.994 -0.238 1.621", "H -1.599 2.904 -2.016", "H 3.342 -0.217 0.846", "H -3.578 1.014 1.385", "H -0.382 -2.935 0.506", "H -0.750 -0.101 2.548", "H 0.600 2.909 1.887", "H 1.863 0.333 0.621", "H -2.681 -0.479 -0.973", "H 1.061 1.268 -1.159", "H -1.206 -0.545 -1.555", "H -0.469 -1.048 1.285"], "the products' complex": ["O -2.548 -2.116 1.449", "Hf -1.796 -1.232 -0.188", "O -1.190 0.506 1.073", "O 0.304 -1.819 0.277", "O -0.691 0.001 -1.764", "Hf 2.586 1.512 0.106", "O 2.155 -0.303 1.072", "F 1.821 0.614 -1.594", "F 4.425 0.924 -0.524", "F 3.397 2.248 1.799", "F 2.828 3.278 -0.865", "O 0.640 2.158 0.607", "O -1.893 -2.819 -1.421", "O -3.431 -0.256 -0.846", "H -3.346 -1.873 1.937", "H 0.276 0.229 -1.700", "H 0.707 -2.548 -0.218", "H 2.331 -0.436 2.014", "H 0.291 3.008 0.306", "H -1.244 0.401 2.035", "H -0.436 1.203 0.873", "H -1.455 -2.923 -2.277", "H -1.143 0.780 -2.123", "H 1.068 -1.200 0.616", "H -3.657 0.662 -0.646"], "intermediate 3": ["O 2.301 2.032 -1.398", "Hf 0.901 1.318 -0.080", "O -0.617 1.724 -1.753", "O 0.580 3.121 0.791", "O -0.640 0.269 0.659", "Hf -1.176 -1.512 1.357", "O 0.769 -1.346 2.481", "F -1.230 -3.338 2.290", "F -2.825 -1.706 0.193", "F -0.126 -2.482 -0.145", "F -2.256 -0.766 2.888", "O 2.168 0.491 1.338", "O -2.568 -0.092 -2.044", "O 1.222 -0.618 -1.367", "H 2.597 1.717 -2.261", "H -1.354 1.056 -1.865", "H -0.056 3.239 1.510", "H 1.267 -2.135 2.747", "H -3.432 0.308 -2.222", "H 3.122 0.402 1.210", "H -0.279 1.924 -2.639", "H 1.423 -0.671 2.080", "H -2.703 -0.650 -1.246", "H 2.138 -0.875 -1.552", "H 0.774 -1.409 -0.970"], "saddle 4": ["O 2.249 2.360 -0.941", "Hf 1.017 0.772 -0.802", "O -0.640 2.143 -1.435", "O 0.534 1.600 1.315", "O -0.676 -0.420 -0.309", "Hf -1.220 -1.778 1.181", "O 0.908 -2.454 1.026", "F -1.756 -3.151 -0.182", "F -3.099 -1.154 1.391", "F -0.612 -0.393 2.582", "F -1.291 -3.156 2.651", "O 2.327 -0.533 0.146", "O -2.486 0.560 -1.637", "O 1.312 0.041 -2.653", "H 2.191 3.268 -0.619", "H -1.554 1.555 -1.594", "H 1.265 1.994 1.816", "H 1.320 -2.908 1.777", "H -3.230 0.795 -1.064", "H 2.901 -0.197 0.849", "H -0.477 2.697 -2.213", "H 1.558 -1.724 0.698", "H -1.569 -0.063 -0.887", "H 0.912 -0.770 -2.995", "H 0.118 0.916 1.900"]}, "run_times": ["search by a learned potential (OrbMol-v2) plus a model of solvation (25 atoms): 686 s on 32 vCPUs (AMD EPYC).", "convergence of saddles, with the descents to their ends, by B3LYP-D4 in C-PCM water, in PySCF, 17 runs (25 atoms): 582 to 1,410 s each on 16 vCPUs (AMD EPYC, Intel Xeon).", "relaxation of the lowest candidates by B3LYP-D4 in C-PCM water, in PySCF, 12 runs (25 atoms): 51 to 921 s each on 16 vCPUs (AMD EPYC, Intel Xeon).", "search by a learned potential (OrbMol-v2) plus a model of solvation, 5 runs (12 to 25 atoms): 125 to 1,971 s each on 16 vCPUs (AMD EPYC, Intel Xeon).", "vibrations by B3LYP-D4 in C-PCM water, in PySCF, 9 runs (25 atoms): 511 to 972 s each on 32 vCPUs (AMD EPYC, Intel Xeon).", "def2-TZVPD single points in PySCF, in four functionals in SMD water, and in ωB97M-V also in C-PCM and a vacuum, 22 runs (25 atoms): 549 to 1,059 s each on 8 vCPUs (AMD EPYC, Intel Xeon).", "relaxation of the lowest candidates by B3LYP-D4 in C-PCM water, in PySCF (13 atoms): 387 s on 8 vCPUs (AMD EPYC).", "vibrations by B3LYP-D4 in C-PCM water, in PySCF (13 atoms): 261 s on 16 vCPUs (AMD EPYC).", "relaxation of the lowest candidates by B3LYP-D4 in C-PCM water, in PySCF, 7 runs (2 to 12 atoms): 12 to 189 s each on 4 vCPUs (AMD EPYC, Intel Xeon).", "vibrations by B3LYP-D4 in C-PCM water, in PySCF, 6 runs (2 to 12 atoms): 7 to 189 s each on 4 vCPUs (AMD EPYC, Intel Xeon).", "def2-TZVPD single points in PySCF, in four functionals in SMD water, and in ωB97M-V also in C-PCM and a vacuum, 6 runs (2 to 13 atoms): 11 to 472 s each on 4 vCPUs (AMD EPYC, Intel Xeon).", "search by a learned potential (OrbMol-v2) plus a model of solvation, 3 runs (2 to 9 atoms): 11 to 290 s each on 4 vCPUs (AMD EPYC)."]}